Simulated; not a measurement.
{"formula": "Fe2AlGe", "space_group": "P4/mmm", "property": "magnetic ground state among collinear orders", "method": {"name": "r²SCAN", "program": "dft", "known_error": "On metals of V to Ni other than oxides and halides in our tests, it told rightly whether a magnet has a net moment or is an antiferromagnet in 82 of 96, made strong magnets' net moments 14% too large on average, and gave moments to 13 of 22 that have no magnetic order. Its competing phases and elements may have used any of our builds. Put on one zero, their energies agreed within 0.13 meV per atom in nine of ten, but about one magnetic run in fifty ended in another state."}, "notes": ["The moments are spins alone, and a site's is that within a sphere whose radius is about 0.4 of its atom's shortest bond.", "r²SCAN puts the magnetic metals Cr, Fe and Co too low in energy beside many of their compounds, so one that has been made can seem unstable, most of all where that element is among its competing phases.", "Plain r²SCAN's moments in the antiferromagnetic metals that we tested were about right where the measured ones are large, but 1 to 2 μB too high where those are about 2 μB or less. Plain r²SCAN also gives moments, small or large, to many metals that have no magnetic order."], "caution": "Some of these results are doubtful; see the notes after them.", "structure": {"cell": {"a": 2.906, "c": 5.817}, "sites": [["Fe", "2g", 0, 0, 0.2598], ["Al", "1c", 0.5, 0.5, 0], ["Ge", "1d", 0.5, 0.5, 0.5]], "relaxed_in": "r²SCAN", "starting_structure": "a calculated one from the Alexandria database"}, "values": {"magnetic_order": "antiferromagnetic", "kind_of_order_is_decided_in_this_method": true, "net_moment_μB_per_formula_unit": 0.0, "site_moments_μB": {"Fe": [1.88, -1.88]}, "list_of_orders": [{"order": "the ground state's order (spins opposed in all of the Fe–Fe pairs at 2.79 Å, half at 2.91 Å and all at 3.02 Å)", "energy_meV_per_magnetic_atom": -185}, {"order": "spins opposed in all of the Fe–Fe pairs at 2.79 Å, all at 2.91 Å and all at 3.02 Å", "energy_meV_per_magnetic_atom": -160}, {"order": "spins opposed in all of the Fe–Fe pairs at 2.79 Å, half at 2.91 Å and none at 3.02 Å", "energy_meV_per_magnetic_atom": -145}, {"order": "spins opposed in all of the Fe–Fe pairs at 2.79 Å, all at 2.91 Å and none at 3.02 Å", "energy_meV_per_magnetic_atom": -145}, {"order": "parallel spins", "energy_meV_per_magnetic_atom": 0}]}, "ground_state": {"method": "r²SCAN", "program": "dft", "energy_above_hull_meV_per_atom": 191}, "notes_on_the_results": {"notes": ["By their coarse meshes of k-points, the list's energies can be several meV off.", "Spins are opposed in all of the Fe–Fe pairs at 2.79 Å and in half at 2.91 Å. The spins form alternating (102) layers, 2.1 Å apart.", "This is the lowest state found from 29 collinear starts. The list's distances and energies, per Fe, are from rougher runs with fewer k-points, on one structure close to the final one. With the two compared states relaxed and with the full k-points, this state lies 48 meV per Fe below parallel spins. The list leaves out further states, from −129 up.", "In its magnetic order, a distortion strains the crystal by up to 1.3%, which is averaged out in the structure that is given."]}}